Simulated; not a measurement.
{"formula": "FeP4", "space_group": "P2_1/c", "property": "spin–orbit splittings at the band edges", "method": {"name": "r²SCAN with spin–orbit coupling", "program": "dft", "known_error": "In our tests on 11 semiconductors with no atom heavier than tellurium, r²SCAN's split-off energies were typically 5% under the measured ones (in Carrier and Wei, arXiv:cond-mat/0403409), while its gaps are usually too narrow, and its spin splittings have had only one test against measurement (Sakano et al., arXiv:1205.3005)."}, "notes": ["The bands, and so the gap, were made self-consistent with spin–orbit coupling, with no atom moved.", "The crystal has an inversion, which with time reversal keeps every level twofold, so no band's spins are split.", "Coordinates of k are in the reciprocal axes of the conventional cell.", "The remaining notes are on the crystal's structure and ground state.", "A crystal with this formula and space group has been made, but this one began from another, predicted structure, and needn't have the same arrangement of atoms.", "r²SCAN puts the magnetic metals Cr, Fe and Co too low in energy beside many of their compounds, so one that has been made can seem unstable, most of all where that element is among its competing phases."], "caution": "The crystal's structure or ground state is in some doubt; see the notes after the results.", "structure": {"cell": {"a": 4.607, "b": 4.595, "c": 6.842, "beta": 99.53}, "sites": [["Fe", "2a", 0, 0, 0], ["P", "4e", 0.204, 0.1922, 0.7482], ["P", "4e", 0.3752, 0.6571, 0.0867]], "relaxed_in": "r²SCAN", "starting_structure": "a calculated one from the Alexandria database"}, "values": {"r²SCAN_gap_without_the_coupling_eV": 0.6, "r²SCAN_gap_with_the_coupling_eV": 0.59, "valence_top_at": "near k = (0.5, 0.48, 0)", "conduction_bottom_at": "zone-boundary point k = (0.5, 0, 0)", "valence_spin_splitting_meV": 0, "valence_spin_splitting_coefficient_α_eV_Å": 0, "conduction_spin_splitting_meV": 0, "conduction_spin_splitting_coefficient_α_eV_Å": 0}, "measured": ["Measured on FeP4 (monoclinic, P21/c): band gap 0.32 eV (300 K, thermal gap, twice the resistivity activation energy, resistivity vs temperature)."], "ground_state": {"method": "r²SCAN", "program": "dft", "energy_above_hull_meV_per_atom": 66, "magnetic_order": "none"}, "notes_on_the_results": {"notes": ["Without the coupling, neither edge is a threefold level that lies clear of the other bands, so no split-off energy is given.", "The remaining notes are on the crystal's structure and ground state.", "The crystal lies 66 meV per atom above another structure of this formula, a measured one (COD 1539808) in space group C2/c.", "At its size, the gap in r²SCAN is typically 20 to 40% too narrow, by our tests, and can be under half the real one."]}, "run_times": {"this_property": ["r²SCAN+SOC single point with band energies (10 atoms, 96 k-points, with a search for the band edges over many further k-points): 5 s on 16 vCPUs (AMD EPYC)."]}}